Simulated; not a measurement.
{"formula": "Ca2Mg3Ga", "space_group": "R-3m", "property": "relaxed structure and formation energy", "method": {"name": "r²SCAN", "program": "dft", "known_error": "On alloys and other crystals with few anions or none in our tests, it missed measured formation enthalpies by 0.05 eV per atom and volumes by 1.5% on average. Its competing phases and elements may have used any of our builds. Put on one zero, their energies agreed within 0.13 meV per atom in nine of ten, but about one magnetic run in fifty ended in another state."}, "notes": ["A learned potential took the relaxation's first steps, and DFT finished it. No distortion of lower symmetry was looked for, except any that an order of spins or orbitals brings, so the crystal may be unstable against one.", "The hull is built from a list of measured and predicted phases of these elements, in the same method. Most of those were relaxed by a learned potential and then loosely by DFT, which in a few left the potential's cell as it was.", "The states at the Fermi level are averaged over about 0.1 eV.", "The formation energy is relative to fcc Ca, hcp Mg and α-Ga."], "structure": {"cell": {"a": 6.01, "c": 14.796}, "sites": [["Ca", "6c", 0, 0, 0.3727], ["Mg", "9d", 0.5, 0, 0.5], ["Ga", "3a", 0, 0, 0]], "relaxed_in": "r²SCAN", "before_relaxation": {"source": "a calculated one from the Alexandria database", "space_group": "R-3m", "cell": {"a": 6.027, "c": 14.872}, "sites": [["Ca", "6c", 0, 0, 0.3727], ["Mg", "9d", 0.5, 0, 0.5], ["Ga", "3a", 0, 0, 0]]}}, "values": {"formation_energy_eV_per_atom": -0.219, "energy_above_hull_meV_per_atom": 45, "cohesive_energy_eV_per_atom": 2.24, "band_gap_eV": 0.0, "states_at_fermi_level_per_eV_per_atom": 0.61, "unenhanced_sommerfeld_coefficient_mJ_per_K2_per_mol_of_atoms": 1.43, "density_g_per_cm3": 2.4, "volume_Å3_per_atom": 25.71, "magnetic_order": "none", "dimensions_of_bonding": 3, "is_polar": false, "nearest_neighbours_Å": {"Mg–Mg": 3.0, "Mg–Ga": 3.02, "Ca–Mg": 3.51}, "neighbours": {"Ca": "9 Mg (3 at 3.51 and 6 at 3.55 Å), 3 Ga at 3.52 Å and 4 Ca (3 at 3.66 and 1 at 3.77 Å)", "Mg": "4 Mg at 3.00 Å, 2 Ga at 3.02 Å and 6 Ca (2 at 3.51 and 4 at 3.55 Å) [icosahedron]", "Ga": "6 Mg at 3.02 Å and 6 Ca at 3.52 Å [icosahedron]"}, "lowest_mixture_of_other_formulas": [{"formula": "CaMg2", "space_group": "P6_3/mmc", "share_of_atoms": 0.5, "formation_energy_eV_per_atom": -0.131, "structure_is_from": "the Materials Project"}, {"formula": "CaMgGa", "space_group": "P-62m", "share_of_atoms": 0.5, "formation_energy_eV_per_atom": -0.395, "structure_is_from": "Alexandria"}], "energy_above_that_mixture_meV_per_atom": 45}, "notes_on_the_results": {"notes": ["Another structure of this formula, one built by analogy with a form of Ca₂Zn₃Ga, in space group Cm, lies 34 meV per atom above the crystal.", "No lower state came from starting with parallel or opposed spins."]}, "run_times": {"relaxation_and_ground_state": ["The learned potential PET-MAD, first guess at the structure, which DFT may not use (6 atoms): 16 s on 4 vCPUs (AMD EPYC).", "r²SCAN single point, 8 runs: from 6 s (6 atoms, 6×6×6 k-mesh, light settings) to 13 s (12 atoms, 108 k-points, spin-polarised, light settings) on 4 vCPUs (AMD EPYC), summing to 77 s.", "r²SCAN single point, 2 runs (12 atoms, 108 k-points, spin-polarised, light settings): 9 to 10 s each on 16 vCPUs (AMD EPYC).", "r²SCAN relaxation (6 atoms, 6×6×6 k-mesh, 5 steps): 13 s on 4 vCPUs (AMD EPYC).", "r²SCAN relaxation (6 atoms, 8×8×8 k-mesh, 4 steps): 9 s on 16 vCPUs (AMD EPYC).", "r²SCAN single point with band energies (6 atoms, 7×7×7 k-mesh, bands at 162 k-points): 8 s on 4 vCPUs (AMD EPYC).", "Together these used 15 vCPU-minutes."]}}